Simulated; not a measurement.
{"material": "amorphous SiO₂/largely crystalline HfO₂ with an oxide layer of 75% Li and 25% Ta", "family": "dipole layers between amorphous silica and largely crystalline hafnia", "design": {"dopant": "Ta", "codopant": "Li", "share": 75}, "added_cations_1e14_per_cm2": {"Li": 5.44, "Ta": 1.81}, "method": "Learned potentials made this structure. NEP89 quenched the two films, and PET-MAD relaxed them, and then, with every mass set to 25 u, melted the middle of the stack at 5000 K, held it at 3200 K for 4.5 ps, cooled it to 1400 K in 9 ps and then to 100 K, and relaxed it. r²SCAN at 500 eV (PAW, Γ point, dipole correction) then relaxed it for up to 12 steps, towards 0.12 eV/Å. Atoms tagged 0 stayed where the potentials put them, and those tagged 2 moved as one body. The undoped stacks' and crystalline oxides' values were calculated beforehand in the DFT code, with the same PAW files. A threshold shift is the vacuum step of a blank, which is the same stack with a layer of HfO₂, less this stack's.", "check_against_measurements": "This method missed its check: for six elements, differences between mean shifts were 0.32 V off, where 0.25 was allowed and predicting no change gives 0.44. That supports a large change's direction, and not its size. The other quantities are unchecked. No measured shift was compared for Li.", "limits": "There is no silicon channel, gate metal or fixed charge, and the layer was put at the interface by hand. The potentials have no explicit long-range electrostatics. PET-MAD's energies favour large dipoles more than r²SCAN's do, so it probably exaggerates differences between layers. The slab's free faces can set its gap. The melt's height is fixed by an assumed volume for each oxide, which the added thickness mostly repeats.", "note": "This is one small glass. Its step scatters from glass to glass by 0.6 to 1.2 V, depending on the layer, so only the mean of many is a prediction. A state's shares are as the DFT code divides it among the atoms, and another division would give other shares.", "zero_of_the_shifts": "The blank only adds HfO₂ to HfO₂, which should shift nothing, yet its vacuum step lies 0.26 ± 0.05 V from that of the stack with no layer, for an unknown cause. So the zero of these shifts is unsure by about that much, and those from the blank were mostly more negative than the measured ones.", "threshold_shift_of_all_cells_V": {"mean": -0.899, "standard_error": 0.077, "cells": 127, "mean_from_the_stack_with_no_layer": -0.644}, "r2SCAN": {"vacuum_step_hafnia_less_silica_eV": -0.293, "slab_gap_eV": 4.028, "highest_filled_state_shares": {"Si": 0.0, "O": 0.94, "Hf": 0.04, "Ta": 0.0, "Li": 0.01}, "lowest_empty_state_shares": {"Si": 0.0, "O": 0.33, "Hf": 0.1, "Ta": 0.57, "Li": 0.0}, "threshold_shift_V": -1.112, "largest_force_left_eV_per_angstrom": 0.18, "dopants": {"Li": {"effective_coordination_number": 3.46, "oxygen_bond_angstrom": 1.939, "share_of_its_oxygens_on_Si": 0.5, "share_of_its_oxygens_on_Hf": 0.7}, "Ta": {"effective_coordination_number": 5.07, "oxygen_bond_angstrom": 1.967, "share_of_its_oxygens_on_Si": 0.0, "share_of_its_oxygens_on_Hf": 0.91}}, "Si_O_Si_bridges": 44, "oxygens_on_one_Si": 8, "O_O_bonds": 0}, "structure_from_the_learned_potentials": {"cell_angstrom": [10.5, 10.5, 28.0], "elements": "Si O Si O O Si Si O Si O O O O Si O Si O O O O Si O Si O O Si Si Si O O O O Si O O Si O O O Si O O O Si O Si O O O O O O O Si Si O O O O O O O Si Si Si O Si O O Si O O O Hf O O O Hf Hf O Hf O O O O O O O O O O Hf O O O Hf O O O Hf O O O O O Hf O O O Hf O Hf O Hf Hf O Hf O O O O O Hf Hf O Hf Hf O O O Hf O Hf Hf O O Hf O O O Hf O Hf Hf Ta O Ta O O Li O Li O Li Li O O Li Li O", "tags": "0000110001101111111110100001111010101101010011010100110011100000000011001221112122121221222111111121221122212212212212111222111122122112212221111111111111111111", "positions_angstrom": [[4.75, 7.036, 8.688], [2.42, 5.132, 5.942], [0.911, 1.338, 6.207], [9.968, 1.146, 5.438], [8.428, 0.648, 11.911], [7.483, 5.757, 9.416], [4.015, 5.354, 6.32], [6.361, 6.863, 8.898], [9.177, 10.267, 5.871], [10.208, 8.155, 9.828], [5.818, 0.392, 11.919], [8.077, 5.046, 8.04], [2.175, 3.714, 12.481], [4.246, 0.752, 12.146], [6.65, 4.669, 10.301], [9.534, 7.475, 11.214], [3.163, 4.402, 10.152], [1.959, 7.778, 14.645], [4.51, 0.207, 9.279], [2.144, 9.084, 9.315], [1.759, 4.743, 9.445], [4.184, 5.686, 7.928], [3.681, 9.395, 9.964], [8.884, 2.545, 8.153], [4.571, 6.675, 5.532], [6.017, 2.934, 6.295], [1.333, 4.062, 6.536], [7.042, 1.307, 11.463], [9.31, 9.029, 14.412], [6.914, 5.314, 12.922], [3.455, 9.947, 11.508], [9.097, 10.41, 7.511], [0.585, 3.834, 12.086], [2.568, 8.235, 5.551], [3.726, 2.0, 11.199], [8.727, 3.839, 7.179], [0.469, 10.324, 12.197], [6.966, 1.351, 9.823], [7.56, 3.459, 6.09], [8.185, 8.013, 13.761], [10.188, 4.301, 6.542], [6.938, 2.792, 12.102], [1.618, 2.688, 5.701], [0.97, 7.788, 8.904], [1.6, 6.328, 9.088], [9.982, 0.891, 11.577], [4.386, 8.223, 7.628], [10.383, 2.382, 11.996], [6.209, 0.022, 7.546], [10.086, 0.779, 9.911], [0.701, 8.116, 7.369], [10.209, 9.089, 5.35], [0.588, 4.338, 10.489], [3.452, 3.568, 11.513], [6.171, 10.5, 5.916], [0.667, 1.459, 7.806], [8.684, 6.29, 10.376], [4.747, 4.237, 12.142], [4.273, 7.851, 10.032], [5.818, 1.536, 5.455], [7.659, 10.104, 5.341], [1.819, 3.884, 8.057], [4.148, 8.184, 6.005], [5.887, 1.155, 8.656], [1.2, 8.951, 6.065], [4.926, 4.071, 5.902], [9.696, 1.158, 8.397], [5.078, 9.391, 5.415], [8.324, 8.141, 12.107], [6.332, 4.303, 11.856], [1.77, 10.483, 6.076], [5.759, 2.565, 7.865], [9.727, 6.668, 16.874], [4.267, 2.441, 22.235], [0.266, 9.445, 20.647], [6.844, 4.287, 18.994], [6.566, 0.68, 18.855], [7.615, 0.585, 17.074], [6.932, 7.691, 21.132], [8.487, 6.547, 14.408], [4.269, 5.94, 22.234], [3.123, 0.692, 22.657], [4.174, 7.481, 18.201], [5.566, 7.69, 22.604], [4.018, 9.424, 16.482], [0.268, 5.943, 20.646], [5.517, 9.444, 20.648], [8.212, 4.307, 15.591], [0.314, 4.191, 22.601], [8.042, 2.441, 20.843], [8.045, 5.942, 20.841], [2.449, 0.52, 16.76], [4.308, 4.173, 18.336], [6.651, 7.642, 19.04], [6.631, 9.223, 17.056], [5.392, 5.869, 18.543], [6.762, 0.764, 15.28], [4.521, 6.727, 15.557], [8.373, 4.192, 22.654], [5.344, 2.178, 15.071], [5.514, 2.442, 20.648], [3.125, 7.692, 22.656], [9.426, 7.687, 19.078], [1.471, 7.674, 19.123], [0.263, 2.44, 20.644], [9.518, 2.44, 22.231], [3.122, 4.192, 22.659], [3.936, 0.522, 18.638], [5.564, 4.19, 22.604], [9.521, 9.44, 22.235], [8.971, 2.125, 17.531], [9.518, 5.94, 22.232], [0.316, 0.692, 22.604], [6.417, 5.922, 14.882], [1.682, 4.192, 21.131], [2.795, 9.442, 20.844], [5.098, 9.302, 18.399], [5.517, 5.941, 20.647], [1.997, 6.154, 17.014], [9.118, 9.703, 17.434], [1.444, 4.246, 19.011], [8.375, 0.693, 22.659], [4.269, 9.442, 22.233], [6.932, 0.692, 21.133], [4.095, 1.866, 16.542], [0.282, 9.255, 18.574], [8.169, 7.767, 17.572], [0.263, 7.428, 12.261], [2.792, 2.442, 20.846], [2.796, 5.94, 20.844], [5.012, 2.259, 18.489], [5.565, 0.693, 22.606], [1.681, 0.691, 21.129], [0.4, 6.087, 18.442], [6.872, 5.973, 17.019], [8.044, 9.442, 20.851], [1.683, 7.691, 21.13], [6.636, 8.073, 14.273], [8.374, 7.689, 22.658], [0.316, 7.693, 22.603], [6.931, 4.191, 21.13], [9.559, 4.395, 18.281], [0.704, 9.255, 13.898], [0.316, 2.614, 18.461], [3.013, 7.604, 16.268], [1.071, 0.661, 18.861], [7.957, 3.906, 17.36], [1.633, 9.118, 17.115], [1.539, 0.144, 15.006], [9.722, 5.619, 15.376], [1.547, 2.39, 16.988], [1.495, 0.402, 9.459], [4.179, 1.226, 13.677], [2.629, 4.23, 17.424], [1.123, 6.274, 13.369], [5.522, 4.112, 14.923], [6.5, 2.55, 17.071], [5.76, 9.385, 15.287], [8.651, 4.866, 13.5], [10.435, 4.762, 13.175]]}, "structure_after_r2SCAN": {"cell_angstrom": [10.5, 10.5, 28.0], "elements": "Si O Si O O Si Si O Si O O O O Si O Si O O O O Si O Si O O Si Si Si O O O O Si O O Si O O O Si O O O Si O Si O O O O O O O Si Si O O O O O O O Si Si Si O Si O O Si O O O Hf O O O Hf Hf O Hf O O O O O O O O O O Hf O O O Hf O O O Hf O O O O O Hf O O O Hf O Hf O Hf Hf O Hf O O O O O Hf Hf O Hf Hf O O O Hf O Hf Hf O O Hf O O O Hf O Hf Hf Ta O Ta O O Li O Li O Li Li O O Li Li O", "tags": "0000110001101111111110100001111010101101010011010100110011100000000011001221112122121221222111111121221122212212212212111222111122122112212221111111111111111111", "positions_angstrom": [[4.75, 7.036, 8.688], [2.42, 5.132, 5.942], [0.911, 1.338, 6.207], [9.968, 1.146, 5.438], [8.267, 0.629, 11.985], [7.458, 5.726, 9.389], [4.015, 5.354, 6.32], [6.361, 6.863, 8.898], [9.177, 10.267, 5.871], [10.212, 8.239, 9.824], [5.652, 0.27, 11.814], [8.077, 5.046, 8.04], [2.098, 3.581, 12.417], [4.102, 0.75, 11.993], [6.63, 4.591, 10.22], [9.466, 7.474, 11.129], [3.076, 4.476, 10.156], [1.789, 7.628, 14.41], [4.518, 0.199, 9.237], [2.134, 8.971, 9.289], [1.668, 4.714, 9.436], [4.184, 5.686, 7.928], [3.659, 9.412, 9.854], [8.884, 2.545, 8.153], [4.571, 6.675, 5.532], [6.017, 2.934, 6.295], [1.333, 4.062, 6.536], [6.885, 1.22, 11.459], [9.076, 8.996, 14.272], [6.921, 5.249, 12.749], [3.235, 10.004, 11.348], [9.097, 10.41, 7.511], [0.508, 3.799, 12.066], [2.568, 8.235, 5.551], [3.781, 2.058, 11.061], [8.727, 3.839, 7.179], [0.29, 10.333, 12.158], [6.944, 1.322, 9.833], [7.56, 3.459, 6.09], [7.972, 7.963, 13.603], [10.188, 4.301, 6.542], [6.671, 2.694, 12.085], [1.618, 2.688, 5.701], [0.97, 7.788, 8.904], [1.46, 6.289, 9.099], [9.791, 0.94, 11.583], [4.386, 8.223, 7.628], [10.17, 2.416, 12.058], [6.209, 0.022, 7.546], [9.93, 0.782, 9.946], [0.701, 8.116, 7.369], [10.209, 9.089, 5.35], [0.505, 4.252, 10.46], [3.388, 3.574, 11.457], [6.171, 10.5, 5.916], [0.667, 1.459, 7.806], [8.702, 6.269, 10.282], [4.652, 4.33, 12.062], [4.284, 7.882, 10.016], [5.818, 1.536, 5.455], [7.659, 10.104, 5.341], [1.819, 3.884, 8.057], [4.148, 8.184, 6.005], [5.887, 1.155, 8.656], [1.2, 8.951, 6.065], [4.926, 4.071, 5.902], [9.696, 1.158, 8.397], [5.078, 9.391, 5.415], [8.224, 8.107, 11.962], [6.232, 4.242, 11.758], [1.77, 10.483, 6.076], [5.759, 2.565, 7.865], [9.678, 6.371, 16.568], [4.138, 2.127, 21.877], [0.137, 9.131, 20.289], [6.705, 3.977, 18.636], [6.472, 0.371, 18.471], [7.521, 0.282, 16.685], [6.804, 7.377, 20.774], [8.261, 6.541, 14.375], [4.14, 5.626, 21.876], [2.994, 0.378, 22.299], [4.074, 7.199, 17.849], [5.437, 7.376, 22.246], [3.909, 9.206, 16.211], [0.14, 5.629, 20.288], [5.388, 9.13, 20.29], [8.369, 4.002, 15.275], [0.185, 3.877, 22.243], [7.914, 2.127, 20.485], [7.916, 5.627, 20.483], [2.354, 0.305, 16.566], [4.182, 3.897, 17.997], [6.543, 7.341, 18.672], [6.534, 8.924, 16.673], [5.282, 5.563, 18.204], [6.603, 0.529, 14.922], [4.334, 6.57, 15.179], [8.244, 3.877, 22.296], [5.264, 2.032, 14.836], [5.385, 2.128, 20.29], [2.996, 7.378, 22.298], [9.294, 7.379, 18.74], [1.35, 7.364, 18.766], [0.134, 2.126, 20.286], [9.389, 2.126, 21.873], [2.993, 3.878, 22.301], [3.848, 0.267, 18.352], [5.435, 3.876, 22.246], [9.392, 9.126, 21.877], [8.869, 1.821, 17.167], [9.389, 5.626, 21.874], [0.188, 0.378, 22.246], [6.177, 5.862, 14.609], [1.553, 3.877, 20.773], [2.666, 9.128, 20.486], [5.02, 9.035, 18.048], [5.388, 5.627, 20.289], [1.902, 5.857, 16.675], [9.008, 9.404, 17.113], [1.318, 3.941, 18.663], [8.246, 0.379, 22.301], [4.14, 9.128, 21.875], [6.803, 0.377, 20.775], [3.996, 1.647, 16.272], [0.146, 8.943, 18.238], [8.071, 7.466, 17.21], [0.192, 7.47, 12.182], [2.663, 2.128, 20.488], [2.667, 5.626, 20.486], [4.942, 2.004, 18.166], [5.436, 0.379, 22.248], [1.552, 0.377, 20.771], [0.295, 5.762, 18.121], [6.759, 5.673, 16.655], [7.915, 9.128, 20.493], [1.554, 7.377, 20.772], [6.381, 7.982, 13.902], [8.246, 7.374, 22.3], [0.187, 7.379, 22.245], [6.802, 3.877, 20.772], [9.415, 4.081, 18.014], [0.509, 9.115, 13.813], [0.174, 2.315, 18.124], [2.846, 7.379, 16.036], [0.978, 0.359, 18.483], [7.89, 3.632, 16.978], [1.528, 8.842, 16.8], [1.416, -0.007, 14.811], [9.728, 5.476, 15.013], [1.435, 2.155, 16.676], [1.079, -0.646, 10.59], [3.958, 1.186, 13.51], [2.497, 3.893, 17.074], [1.138, 6.278, 13.202], [5.495, 3.967, 14.691], [6.424, 2.285, 16.714], [5.534, 9.238, 14.967], [8.55, 4.678, 13.437], [10.404, 4.815, 13.109]]}, "run_times": ["melt and quench of 2 cells with the learned potential PET-MAD, 64 runs (160 atoms): 2,686 to 5,239 s each on 4 vCPUs (AMD EPYC, Intel Xeon).", "r²SCAN relaxation, 127 runs (160 atoms): 99 to 911 s each on 16 vCPUs (AMD EPYC, Intel Xeon).", "HSE06 single point, 3 runs (160 atoms): 622 to 738 s each on 16 vCPUs (Intel Xeon)."]}